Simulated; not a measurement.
{"formula": "Ce2NdTb3N6", "space_group": "C2/m", "property": "magnetic ground state among collinear orders", "method": {"name": "r²SCAN", "program": "our DFT code", "known_error": "On compounds of Ce, Yb and the actinides in our tests, it told rightly whether a magnet has a net moment or is an antiferromagnet in 29 of 41, and gave moments to 30 of 43 that have no magnetic order. Its competing phases and elements may have used any of our builds. Put on one zero, their energies agreed within 0.13 meV per atom in nine of ten, but about one magnetic run in fifty ended in another state."}, "notes": ["The moments are spins alone, and a site's is that within a sphere whose radius is about 0.4 of its atom's shortest bond.", "Nd and Tb are calculated as trivalent, with their 4f electrons held in the core, so those moments and levels are left out. Their PAW files are pslibrary's, regenerated with an added f projector that was set by agreement with VASP.", "r²SCAN leaves the 4f electron of trivalent Ce at the Fermi level, which can make an insulator a metal. A partly filled 4f shell has several states in r²SCAN, and a calculation can end in one that is up to 0.1 eV per atom above the lowest.", "r²SCAN can give a metal moments that are too large, or that the real one lacks, and can choose the wrong order.", "The moment on Ce is the spin alone, without the orbital moment, which opposes the spin and is usually larger."], "caution": "Some of these results are doubtful; see the notes after them.", "values": {"magnetic_order_without_the_4f_moments_of_Nd_and_Tb": "antiferromagnetic", "kind_of_order_is_decided_in_this_method": false, "net_moment_without_the_4f_moments_of_Nd_and_Tb_μB_per_formula_unit": 0.0, "site_moments_without_the_4f_moments_of_Nd_and_Tb_μB": {"Ce": [0.47, -0.47]}, "list_of_orders": [{"order": "the ground state's order (spins opposed in none of the Ce–Ce pairs at 3.54 Å, 2/5 at 6.14 Å and 4/7 at 7.09 Å)", "energy_meV_per_magnetic_atom": -2.1}, {"order": "parallel spins", "energy_meV_per_magnetic_atom": 0}, {"order": "spins opposed in 1/3 of the Ce–Ce pairs at 3.54 Å, 7/10 at 6.14 Å and 5/7 at 7.09 Å", "energy_meV_per_magnetic_atom": 6.8}, {"order": "spins opposed in 1/3 of the Ce–Ce pairs at 3.54 Å, half at 6.14 Å and 4/7 at 7.09 Å", "energy_meV_per_magnetic_atom": 7.3}, {"order": "spins opposed in all of the Ce–Ce pairs at 3.54 Å, 1/5 at 6.14 Å and 5/7 at 7.09 Å", "energy_meV_per_magnetic_atom": 28}]}, "structure": {"cell": {"a": 6.133, "b": 10.622, "c": 6.143, "beta": 109.45}, "sites": [["Ce", "4g", 0, 0.3333, 0], ["Nd", "2a", 0, 0, 0], ["Tb", "2d", 0, 0.5, 0.5], ["Tb", "4h", 0, 0.167, 0.5], ["N", "4i", 0.255, 0, 0.7438], ["N", "8j", 0.245, 0.3296, 0.7459]], "relaxed_in": "r²SCAN", "starting_structure": "a calculated one from the Alexandria database"}, "ground_state": {"method": "r²SCAN", "program": "our DFT code", "energy_above_hull_meV_per_atom": 10}, "notes_on_the_results": {"notes": ["By their coarse meshes of k-points, the list's energies can be several meV off.", "The magnetic order is undecided, since the lowest states are too close to rank with confidence. One of them has a net moment of 1.1 μB per formula unit, and the values are for another. Spins are parallel out to 3.54 Å, and opposed in 2/5 of the Ce–Ce pairs at 6.14 Å and in 4/7 at 7.09 Å. The spins form alternating (001) layers, 5.8 Å apart.", "This is the lowest state found from 14 collinear starts. The list's distances and energies, per Ce, are from rougher runs with fewer k-points, on the structure relaxed from parallel spins. With the full k-points, and relaxed only where that promised a gain, this state lies 2.8 meV per Ce below parallel spins. Relaxing this order promised next to no gain, so its structure is the one to which the parallel start relaxed. The list leaves out further states, from +7.3 up."]}}